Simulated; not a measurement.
{"formula": "C2H14Mn2N2O10P2", "space_group": "P1", "property": "magnetic ordering temperature, exchange couplings and magnons", "method": {"name": "r²SCAN+U+rVV10 (U = 1.7 eV on Mn) fit to collinear orders' energies, with a classical Monte Carlo", "program": "The DFT code and UppASD 6.0.2", "known_error": "On oxides and fluorides with a U it was mostly too low, and came within a quarter of the measured ordering temperature for 7 of 9 in our first test but only 1 of 11 in a second, where it gave 0.1 to 2 times the measured one, and it was far too high for a ferromagnetic iodide."}, "notes": ["The couplings are from the energies of collinear orders, with the relaxed crystal held. 19 runs were made, in cells of up to 64 atoms. The k-meshes have 18 to 40 points.", "The Curie–Weiss temperature is much rougher than an ordering temperature, and can have the wrong sign where couplings compete.", "A coupling's neighbours are the number of such pairs that an atom of its first site has, on average.", "With the same couplings, quantum spins S would have mean-field and Curie–Weiss temperatures (S + 1)/S times as large as these classical ones.", "With a U the couplings and magnons may still be too strong. Classical spins order too low, which can hide that in the temperature.", "An element's sites are numbered as they come in the structure.", "The remaining notes are on the crystal's structure and ground state.", "In our tests on oxides of divalent Mn or Ni, the gap in r²SCAN with a U was mostly too narrow, by up to 1.8 eV.", "r²SCAN+U+rVV10 can choose the wrong magnetic order, or give one to a crystal that really has none."], "caution": "Some of these results are doubtful; see the notes after them.", "values": {"curie_temperature_K": 13, "mean_field_temperature_K": 36, "curie_weiss_temperature_K": -46, "model_keeps_the_order": true, "magnon_bandwidth_meV": 4.7, "mean_spins_with_what_they_induce_μB": {"Mn1": 5.0, "Mn2": 5.0}, "chief_couplings": [{"pair": "Mn1–Mn2", "distance_Å": 3.64, "neighbours": 2, "spins": "opposed", "J_meV": -3.3}, {"pair": "Mn1–Mn2", "distance_Å": 3.94, "neighbours": 1, "spins": "opposed", "J_meV": -1.72}, {"pair": "Mn1–Mn2", "distance_Å": 3.97, "neighbours": 1, "spins": "opposed", "J_meV": -2.25}, {"pair": "Mn1–Mn1", "distance_Å": 4.89, "neighbours": 2, "spins": "parallel", "J_meV": 0.28}, {"pair": "Mn1–Mn1", "distance_Å": 5.76, "neighbours": 2, "spins": "parallel", "J_meV": -0.96}, {"pair": "Mn2–Mn2", "distance_Å": 4.89, "neighbours": 2, "spins": "parallel", "J_meV": -0.66}]}, "structure": {"cell": {"a": 4.886, "b": 5.759, "c": 9.879, "alpha": 77.82, "beta": 87.87, "gamma": 85.13}, "sites": [["N", "1a", 0, 0, 0], ["N", "1a", 0.4366, 0.487, 0.9043], ["H", "1a", 0.06, 0.4513, 0.281], ["H", "1a", 0.1515, 0.0295, 0.0651], ["H", "1a", 0.2885, 0.4648, 0.8372], ["H", "1a", 0.4391, 0.0925, 0.6361], ["H", "1a", 0.4407, 0.3413, 0.9892], ["H", "1a", 0.453, 0.6863, 0.0588], ["H", "1a", 0.4763, 0.8533, 0.8857], ["H", "1a", 0.5528, 0.8353, 0.6187], ["H", "1a", 0.6279, 0.4757, 0.8531], ["H", "1a", 0.8102, 1.0078, 0.0505], ["H", "1a", 0.9563, 0.7199, 0.2761], ["H", "1a", 0.9631, 0.6326, 0.0238], ["H", "1a", 0.9907, 0.1434, 0.9136], ["H", "1a", 0.9896, 0.7927, 0.8489], ["Mn", "1a", 0.0677, 0.9798, 0.4753], ["Mn", "1a", 0.5675, 0.4937, 0.4297], ["C", "1a", 0.0657, 0.7725, 0.9536], ["C", "1a", 0.3742, 0.7113, 0.9543], ["P", "1a", 0.5118, 0.0617, 0.2702], ["P", "1a", 0.9946, 0.4323, 0.634], ["O", "1a", 0.3051, 0.4273, 0.6077], ["O", "1a", 0.3602, 0.2651, 0.3323], ["O", "1a", 0.3764, 0.8314, 0.3441], ["O", "1a", 0.3859, 0.9317, 0.6387], ["O", "1a", 0.4677, 0.1018, 0.1133], ["O", "1a", 0.8192, 0.0399, 0.2979], ["O", "1a", 0.8501, 0.6786, 0.566], ["O", "1a", 0.866, 0.2495, 0.5646], ["O", "1a", 0.8974, 0.5665, 0.2661], ["O", "1a", 0.9373, 0.3821, 0.7911]], "relaxed_in": "r²SCAN+U+rVV10 (U = 1.7 eV on Mn)", "starting_structure": "a measured one from the Crystallography Open Database"}, "ground_state": {"method": "r²SCAN+U+rVV10", "program": "dft", "energy_above_hull_meV_per_atom": 42, "magnetic_order": "ferrimagnetic"}, "notes_on_the_results": {"notes": ["They are fitted to E = −Σ J e·e over pairs of unit vectors, so a positive J favours parallel spins. There are 8 couplings, out to 9.5 Å, which take in those of longer bonds. Of the couplings, 1 is too small to tell from none, and taken as none. The fit has no separate term for 3 bonds within that reach. The fit misses the energies by 0.01 meV per spin, where those energies span 11 meV per spin.", "All of one atom's couplings add up to: Mn1 +9.20, Mn2 +9.24 meV. In such a sum each counts as positive where it favours this order. In the model, parallel spins lie 11 meV per spin above this order, with the structure held.", "In the model this order is stable against every small turn, so no spiral, canting or other order lies lower.", "In one direction its order has next to no stiffness, since its layers or chains are hardly coupled or since couplings cancel, and a lone layer or chain of such spins never quite orders. So the Monte Carlo's figure is only an estimate: the temperature at which the order spreads across the finite sample that was simulated, or across one of its layers. Whether and where the real crystal orders would depend on its anisotropy and on quantum fluctuations, which are left out.", "The magnons are from linear spin-wave theory without anisotropy, and long waves travel at 1.6 km/s in the fastest direction. The long waves' speed in the slowest direction couldn't be settled.", "The remaining notes are on the crystal's structure and ground state.", "Its opposed Mn moments are equal, as in an antiferromagnet, and it counts as ferrimagnetic only because no symmetry relates their sites."]}, "run_times": {"this_property": ["r²SCAN+U+rVV10 single point, 19 runs (spin-polarised): from 13 s (32 atoms, 40 k-points) to 34 s (64 atoms, 24 k-points) on 16 vCPUs (AMD EPYC), summing to 8.0 min.", "UppASD, classical Heisenberg Monte Carlo temperature scan with the model's ground state and spin waves (2 spins and 7 couplings per cell, supercells of some thousands of spins): 33 s on 16 vCPUs (AMD EPYC).", "Together these used 2.3 vCPU-hours."]}}